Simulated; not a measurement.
{"formula": "Rb2AlF5", "space_group": "P4/mmm", "property": "band gap under pressure", "method": {"name": "r²SCAN, from cells of slightly less and more volume with the shape and atoms relaxed, at 0 K", "program": "dft", "known_error": "In our tests of r²SCAN on nine mostly stiff crystals without moments, the gap's dE/d ln V was on average 1.0 eV from the measured one and its dE/dP 7 meV per GPa, though a soft crystal's error per GPa can be many times that."}, "notes": ["The remaining notes are on the crystal's structure and ground state.", "The gap of a halide in r²SCAN is typically 25 to 35% too narrow, by our tests."], "structure": {"cell": {"a": 6.199, "c": 3.752}, "sites": [["Rb", "2e", 0, 0.5, 0.5], ["Al", "1a", 0, 0, 0], ["F", "1b", 0, 0, 0.5], ["F", "4j", 0.2041, 0.2041, 0]], "relaxed_in": "r²SCAN", "starting_structure": "a calculated one, made by putting other elements into a structure from the Materials Project or the Crystallography Open Database and relaxing it with the learned potential PET-OMat"}, "values": {"gap_slope_with_pressure_meV_per_GPa": 146, "gap_slope_with_log_volume_eV": -4.07, "least_direct_gap_slope_with_log_volume_eV": -4.1, "hydrostatic_bulk_modulus_GPa": 27.9}, "ground_state": {"method": "r²SCAN", "program": "dft", "energy_above_hull_meV_per_atom": 0, "band_gap_eV": 7.15, "magnetic_order": "none"}, "notes_on_the_results": {"notes": ["With 2% less and more volume (steps of 0.02 in ln V), and the shape and atoms relaxed, the pressure changes by +0.58 and −0.54 GPa, which is a bulk modulus of 27.9 GPa. Each 1% of volume changes a by 0.44% and c by 0.11%.", "The r²SCAN gap changes by +81 meV when squeezed and by −82 meV when stretched, so dE/d ln V is −4.07 eV and dE/dP is 145.8 meV per GPa.", "The least direct gap changes by +82 meV when squeezed and by −82 meV when stretched, so its dE/d ln V is −4.10 eV and its dE/dP is 146.8 meV per GPa."]}, "run_times": {"this_property": ["r²SCAN relaxation in a fixed cell, 5 runs (8 atoms, 250 k-points): from 13 s (1 step) to 24 s (3 steps) on 4 vCPUs (Intel Xeon), summing to 94 s.", "r²SCAN single point with band energies, 3 runs (8 atoms, 72 k-points, bands at 25 k-points): 8 s each on 4 vCPUs (Intel Xeon), summing to 24 s.", "Together these used 7.9 vCPU-minutes."]}}